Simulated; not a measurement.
{"formula": "Ni2PdTiO6", "space_group": "R3", "property": "effective masses", "method": {"name": "r²SCAN+U without spin–orbit coupling or phonons, as the bare bands' conductivity masses, averaged over each edge's carriers at 300 K", "program": "The DFT code and BoltzTraP2 26.3.1"}, "notes": ["A carrier's mass is the harmonic mean over directions.", "The distance to the next band is the least at one k-point, among the states within 0.1 eV of the edge.", "A density-of-states mass is that of one band with both spins which would hold as many carriers.", "The moments are held in their order, which a real crystal may have lost at 300 K. Another order, even of nearly the same energy, can halve or double a heavy mass.", "These masses can depend strongly on the U, and with the same U two codes differed by a quarter in one of our tests. Real carriers in such a crystal may hop as small polarons, which are left out.", "Coordinates of k are in the reciprocal axes of the conventional cell.", "The remaining notes are on the crystal's structure and ground state.", "In our tests on oxides of divalent Mn or Ni, the gap in r²SCAN with a U was mostly too narrow, by up to 1.8 eV.", "r²SCAN+U can choose the wrong magnetic order, or give one to a crystal that really has none."], "caution": "Some of these results are doubtful; see the notes after them.", "values": {"electron_mass_mₑ": 1.7, "electron_masses_by_direction_mₑ": {"in the ab plane": 2.5, "along c": 1.0}, "electron_density_of_states_mass_mₑ": 7.9, "effective_density_of_conduction_states_at_300_K_per_cm3": 5.6e+20, "conduction_bottom_at": "near k = (0.25, −0.21, 0.46)", "distance_to_the_next_conduction_band_of_its_spin_eV": 0.0, "distance_to_the_conduction_bottom_of_the_other_spin_eV": 0.0, "hole_mass_mₑ": 5.5, "hole_masses_by_direction_mₑ": {"in the ab plane": 4.4, "along c": 12}, "hole_density_of_states_mass_mₑ": 9.7, "effective_density_of_valence_states_at_300_K_per_cm3": 7.5e+20, "valence_top_at": "near k = (0.36, 0.28, 0.49)", "distance_to_the_next_valence_band_of_its_spin_eV": 0.17, "distance_to_the_valence_top_of_the_other_spin_eV": 0.15}, "structure": {"cell": {"a": 5.054, "c": 13.764}, "sites": [["Ni", "3a", 0, 0, 0], ["Ni", "3a", 0, 0, 0.4931], ["Pd", "3a", 0, 0, 0.6936], ["Ti", "3a", 0, 0, 0.2019], ["O", "9b", 0.0315, 0.6852, 0.2658], ["O", "9b", 0.037, 0.3549, 0.7672]], "relaxed_in": "r²SCAN+U (U = 2.4 eV on Ni and 1.4 eV on Ti)", "starting_structure": "a calculated one from the Alexandria database"}, "ground_state": {"method": "r²SCAN+U", "program": "dft", "energy_above_hull_meV_per_atom": 53, "magnetic_order": "ferrimagnetic"}, "notes_on_the_results": {"notes": ["The gap of these bands, 1.17 eV, is well under HSE06's, 2.13, but HSE06 can overstate the gaps of such compounds, so either may be the nearer.", "The remaining notes are on the crystal's structure and ground state.", "Its opposed Ni moments are equal, as in an antiferromagnet, and it counts as ferrimagnetic only because no symmetry relates their sites."], "on_the_method": {"known_error": "We have no test on magnets or on bands as narrow as its holes', whose masses depend strongly on the functional and the U, and whose real carriers often hop as small polarons."}}, "run_times": {"this_property": ["r²SCAN+U single point with band energies, 6 runs (10 atoms, 432 k-points, spin-polarised): from 13 s (bands at 2 k-points) to 31 s (bands at 300 k-points) on 16 vCPUs (AMD EPYC), summing to 2.3 min.", "BoltzTraP2, band interpolation and Boltzmann transport (10 atoms, 8 bands, 616 irreducible k-points): 14 s on 4 vCPUs (AMD EPYC).", "Together these used 38 vCPU-minutes."]}}